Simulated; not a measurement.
{"fragment": "W(CH3NCH2)(N(CH3)2)", "formula": "WC4H11N2", "face": "W(110)", "about": "Part of a network of reactions for the thermal atomic layer deposition of W on itself. The slab was cut from the crystal at rev-vdW-DF2's lattice (a = 3.172 Å), and is 6.7 Å thick, with its lowest 50% of atoms held. In rev-vdW-DF2's tests of this slab with Cl, CO and an adatom, a finer k-mesh than the energies' moved an energy of adsorption by up to 0.04 eV (2.1%), a wider cell (where the site was the same) by 0.010 eV (0.5%), and more held layers by 0.02 eV (0.8%), where the percentages are of those energies' mean size.", "method": "Plane-wave PAW DFT. rev-vdW-DF2 made the structures and vibrations, from starts that learned potentials proposed, and r²SCAN+rVV10, optB88-vdW and RPBE are single points on those structures. optB88-vdW is close kin to rev-vdW-DF2, so their agreement shows little, and RPBE has no dispersion, so it binds large fragments too weakly. A star marks what is adsorbed. Each fragment is alone in its cell on a clean face, where a film that grows is crowded and rough. Energies are electronic, with no zero-point energy unless they say so. The slab is W64, with its lowest 32 atoms held, in a cell of 1.14 nm² by 25 Å, with a dipole correction. Its k-mesh is 3×3 for structures and 3×3 for energies, which are extrapolated from a Gaussian smearing of 0.2 eV. Each energy had a search for lower electronic states. rev-vdW-DF2's also tested for a magnet, and the other methods have spin only where it found one. Free molecules and solids were relaxed in rev-vdW-DF2 too, in cells and meshes of their own, and each method has one cutoff for them and the slab. Atoms count as bonded within 1.22 times the sum of their covalent radii plus 0.1 Å, and hollows of different stacking aren't told apart. Wavenumbers are with the slab held still, so by the reduced mass the stretch of a bond to one of its atoms is too low, by up to about half where that atom is much the lighter.", "search": "The learned potential PET-MAD relaxed 112 starts, which were made by docking it at random sites. It then tried 96 changes to the lowest. Another learned potential relaxed 144 more starts. DFT relaxed 2 of the proposed structures.", "known_errors": ["Against 9 binding energies of H, O and small molecules on Ru, Rh and Ir, derived from measurements, the mean absolute error was 0.33 eV (29% of the mean size) in rev-vdW-DF2, 0.49 (43%) in r²SCAN+rVV10, 0.33 (29%) in optB88-vdW and 0.29 (25%) in RPBE. In rev-vdW-DF2, all of them were too strong. RPBE's error is mostly that of NH₃ and two alkanes, which it binds too weakly or not at all. In rev-vdW-DF2, 7 differences between them of over 0.2 eV (0.61 on average) were 25% off, and 100% had the right sign. So rev-vdW-DF2 missed our pass mark (0.2 eV and 25%, with differences under 50% off and 85% right in sign). Trends between faces are barely tested. No measured case had a halogen, a precursor or a large ligand, or was on Mo or a compound.", "In all 26 whole reactions that were checked against tabulated enthalpies (of metal halides, carbonyls and RuO₄), all four methods put the way from the gaseous precursor to the film too far uphill, by a mean 1.6 to 1.9 eV a molecule (47% to 57% of the mean size). Their spread doesn't show this error, and how it's shared among the steps is unknown.", "A random 75 early fragments were searched again, about three times as hard and from another seed. In rev-vdW-DF2 that found a state over 0.1 eV lower (3% of a mean formation energy) in 6 of them, by at most 0.8 eV. The larger ones among them had had about 50 to 65 starts on PET-MAD, where later ones have 112."], "first_starts_that_became_something_else_on_PET-MAD": {"W(N(CH3)2)* + CH3NCH2*": 2, "WH(N(CH3)2)(CH3NCH)*": 2}, "formation_energy_eV": {"reaction": "W(solid) + 4 CH4(g) + 2 NH3(g) → W(CH3NCH2)(N(CH3)2)* + 5.5 H2(g)", "rev-vdW-DF2": 1.53, "r²SCAN+rVV10": 1.73, "optB88-vdW": 1.46, "RPBE": 3.98, "range": "2.52 eV, 116% of their mean size (0.27 eV without RPBE)", "signs": "agree"}, "in_rev-vdW-DF2": {"bonded": "W to 4 W; C to 3 W; H to 1 W; N to 1 W (×2)", "bonds_to_the_slab_Å": {"W1–W(s)": [2.47, 2.54, 2.88, 2.9], "C2–W(s)": [2.4, 2.41, 2.46], "H4–W(s)": [2.16], "N5–W(s)": [2.15], "N14–W(s)": [2.23]}, "own_bonds_Å": {"C2–H4": 1.14, "W1–N5": 2.12, "C2–N5": 1.47, "N5–C6": 1.48, "W1–N14": 2.13, "C10–N14": 1.48, "N14–C15": 1.48}, "bader_charge_e": -0.95, "bader_charges_e": {"W1": 0.53, "C2": -0.15, "N5": -1.13, "C6": 0.3, "C10": 0.28, "N14": -1.13, "C15": 0.29}, "work_function_eV": {"clean": 5.02, "with_it": 3.74}, "d_band_centre_of_the_bonded_atoms_when_clean_eV": 0.0, "largest_move_of_a_slab_atom_Å": 0.2, "wavenumbers_cm-1": "78 94 101 129 157 161 178 188 219 237 259 263 273 296 327 352 411 423 500 534 566 830 890 988 1019 1058 1080 1083 1090 1112 1148 1180 1188 1287 1366 1386 1390 1406 1418 1421 1425 1429 1431 2505 2788 2866 2870 2884 2920 2922 2950 2989 2991 2999", "structure_Å": "W1 0.00 0.00 1.93; C2 1.46 -2.85 1.81; H3 2.25 -3.45 2.33; H4 0.46 -3.30 2.10; N5 1.53 -1.44 2.23; C6 2.53 -1.16 3.27; H7 3.51 -1.60 3.00; H8 2.20 -1.58 4.24; H9 2.67 -0.08 3.36; C10 -2.72 0.60 3.16; H11 -2.42 0.45 4.22; H12 -3.64 1.21 3.14; H13 -2.95 -0.38 2.71; N14 -1.63 1.28 2.41; C15 -1.29 2.51 3.16; H16 -1.04 2.26 4.21; H17 -2.15 3.20 3.16; H18 -0.43 3.01 2.69; W(s) 1.88 -1.19 0.12; W(s) 0.95 1.39 0.02; W(s) -0.96 -1.20 -0.01; W(s) -1.83 1.42 0.19; W(s) 2.79 -3.79 0.02; W(s) 0.01 -3.76 0.04"}, "run_times": ["a search for a fragment's poses with the learned potential PET-MAD (82 atoms): 590 s on 16 vCPUs (AMD EPYC).", "relaxations with a learned potential, and not DFT (82 atoms): 25 s on one shared H100.", "rev-vdW-DF2 relaxation of a slab, 3 runs (64 to 82 atoms): 78 to 493 s each on 16 vCPUs (AMD EPYC, Intel Xeon).", "rev-vdW-DF2 single point on a slab, with a search for lower electronic states, 3 runs (64 to 82 atoms): 122 to 322 s each on 16 vCPUs (AMD EPYC, Intel Xeon).", "r²SCAN+rVV10 single point on a slab, with a search for lower electronic states, 2 runs (64 to 82 atoms): 151 to 218 s each on 16 vCPUs (AMD EPYC).", "optB88-vdW single point on a slab, with a search for lower electronic states, 2 runs (64 to 82 atoms): 45 to 68 s each on 16 vCPUs (AMD EPYC).", "RPBE single point on a slab, with a search for lower electronic states, 2 runs (64 to 82 atoms): 29 to 61 s each on 16 vCPUs (AMD EPYC, Intel Xeon).", "rev-vdW-DF2 force constants of an adsorbate by finite differences in the DFT code, 3 runs (82 atoms): 1,015 to 3,491 s each on 16 vCPUs (AMD EPYC, Intel Xeon)."]}